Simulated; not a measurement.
{"formula": "Mn2CrNpO8", "space_group": "Cmm2", "property": "magnetic ground state among collinear orders", "method": {"name": "r²SCAN+U (U = 1.7 eV on Mn and 1 eV on Cr)", "program": "dft", "known_error": "On oxides and halides with a U in our tests, it told rightly whether a magnet has a net moment or is an antiferromagnet in 158 of 184, missed measured ordered moments by 0.3 μB on average, and gave an order to 10 of 11 that really have none."}, "notes": ["The moments are spins alone, and a site's is that within a sphere whose radius is about 0.4 of its atom's shortest bond.", "A label such as Mn2 counts that element's sites, in the structure's order.", "The values with spin–orbit coupling rest on a further run, with no atom moved and the spins started along c. All the others leave it out. A small change in an actinide's spin doesn't show that the coupling matters little.", "A partly filled 5f shell has several states in r²SCAN, and a calculation can end in one that is up to 0.1 eV per atom above the lowest, with another gap and another ranking of the magnetic orders.", "The moments on neptunium are the spins alone, without the orbital moment, which opposes the spin and is usually as large or larger. The real moments on neptunium, and their order, may be quite different, or they may vanish.", "r²SCAN puts the filled 5f levels of neptunium too high and the empty ones too low, so the real gap may be much wider than r²SCAN's, as it was by 1.5 to 2 eV in our tests of three dioxides.", "With a U, an order of the d orbitals can distort a crystal far more than it really does."], "caution": "Some of these results are doubtful; see the notes after them.", "structure": {"cell": {"a": 6.551, "b": 6.679, "c": 6.016}, "sites": [["Mn", "2a", 0, 0, 0], ["Mn", "2a", 0, 0, 0.4731], ["Cr", "2b", 0, 0.5, 0.2344], ["Np", "2b", 0, 0.5, 0.736], ["O", "4d", 0.1813, 0, 0.7388], ["O", "4d", 0.1907, 0, 0.2271], ["O", "4e", 0, 0.2954, 0.9925], ["O", "4e", 0, 0.3114, 0.4759]], "relaxed_in": "r²SCAN+U (U = 1.7 eV on Mn and 1 eV on Cr)", "starting_structure": "a calculated one from the Alexandria database"}, "values": {"magnetic_order": "antiferromagnetic", "kind_of_order_is_decided_in_this_method": true, "net_moment_μB_per_formula_unit": 0.0, "site_moments_μB": {"Mn2": [3.34, -3.34], "Mn1": [2.62, -2.62], "Cr": [2.28, -2.28], "Np": [0.97, -0.97], "O2": [0.05, -0.05], "O1": [0.07, -0.07], "O4": [0.05, -0.05]}, "with_spin_orbit": {"sizes_of_spin_moments_μB": {"Mn": {"from": 2.62, "to": 3.34}, "Cr": 2.28, "Np": 0.9}}, "without_it_on_the_same_k_points": {"sizes_of_spin_moments_μB": {"Mn": {"from": 2.62, "to": 3.34}, "Cr": 2.28, "Np": 0.97}}, "list_of_orders": [{"order": "the ground state's order (spins opposed in all of the Mn1–Mn2 pairs at 2.87 Å, all of the Cr–Np pairs at 3.01 Å, none at 3.04 Å, all of the Cr–Mn1 pairs at 3.57 Å, none of the Cr–Mn2 pairs at 3.59 Å, none of the Cr–Mn1 pairs at 3.61 Å, all of the Cr–Mn2 pairs at 3.63 Å, none of the Mn1–Np pairs at 3.65 Å and all at 3.69 Å)", "energy_meV_per_magnetic_atom": -7.9}, {"order": "spins opposed in all of the Mn1–Mn2 pairs at 2.87 Å, none of the Cr–Np pairs at 3.01 Å, all at 3.04 Å, none of the Cr–Mn1 pairs at 3.57 Å, all of the Cr–Mn2 pairs at 3.59 Å, none of the Cr–Mn1 pairs at 3.61 Å, all of the Cr–Mn2 pairs at 3.63 Å, none of the Mn1–Np pairs at 3.65 Å and none at 3.69 Å", "energy_meV_per_magnetic_atom": -6.9}, {"order": "spins opposed in all of the Mn1–Mn2 pairs at 2.87 Å, all of the Cr–Np pairs at 3.01 Å, none at 3.04 Å, all of the Cr–Mn1 pairs at 3.57 Å, none of the Cr–Mn2 pairs at 3.59 Å, all of the Cr–Mn1 pairs at 3.61 Å, none of the Cr–Mn2 pairs at 3.63 Å, none of the Mn1–Np pairs at 3.65 Å and none at 3.69 Å (1.2 μB on Np)", "energy_meV_per_magnetic_atom": -5.4}, {"order": "parallel spins (1.3 μB on Np)", "energy_meV_per_magnetic_atom": 0}, {"order": "Cr opposed to Mn (spins opposed in none of the Mn1–Mn2 pairs at 2.87 Å, all of the Cr–Np pairs at 3.01 Å, all at 3.04 Å, all of the Cr–Mn1 pairs at 3.57 Å, all of the Cr–Mn2 pairs at 3.59 Å, all of the Cr–Mn1 pairs at 3.61 Å, all of the Cr–Mn2 pairs at 3.63 Å, none of the Mn1–Np pairs at 3.65 Å and none at 3.69 Å)", "energy_meV_per_magnetic_atom": 12.8}, {"order": "Cr opposed to Mn (spins opposed in none of the Mn1–Mn2 pairs at 2.87 Å, none of the Cr–Np pairs at 3.01 Å, none at 3.04 Å, all of the Cr–Mn1 pairs at 3.57 Å, all of the Cr–Mn2 pairs at 3.59 Å, all of the Cr–Mn1 pairs at 3.61 Å, all of the Cr–Mn2 pairs at 3.63 Å, all of the Mn1–Np pairs at 3.65 Å and all at 3.69 Å)", "energy_meV_per_magnetic_atom": 19.9}]}, "ground_state": {"method": "r²SCAN+U", "program": "dft", "energy_above_hull_meV_per_atom": 40}, "notes_on_the_results": {"notes": ["By their coarse meshes of k-points, the list's energies can be several meV off.", "The crystal's relaxation began in space group Cmmm with 12 atoms in the primitive cell, and didn't keep that symmetry.", "Spins are opposed in all of the Mn1–Mn2 pairs at 2.85 Å and in all of the Cr–Np pairs at 3.00 Å.", "This is the lowest state found from 37 collinear starts. The list's distances and energies, per Mn or Cr or Np atom, are from rougher runs with fewer k-points, on the structure relaxed from parallel spins. With the two compared states relaxed and with the full k-points, this state lies 14.6 meV per Mn or Cr or Np atom below parallel spins. The list leaves out further states, from −5.1 up.", "The electrons with a U may settle in several states, and this is the lowest that a search found in this cell. The orbitals with a U have less symmetry than the starting structure, and the atoms were free to follow."]}}